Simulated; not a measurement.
{"formula": "SrFeAgP", "space_group": "P4/nmm", "property": "Bader charges", "method": {"name": "r²SCAN, with Bader's analysis of the density", "program": "our DFT code", "known_error": "In our tests on over 100 crystals, our DFT code's and VASP's mean charges of an element differed by 0.01 e in the median, and by about 0.3 e at most, in perchlorates, where our DFT code's match a calculation with all the electrons."}, "notes": ["A Bader charge is not an oxidation state: in a salt it's usually smaller, and in an alloy it also counts how the atoms share the space.", "Our own script averages the atoms' charges, and gives any maximum of the density on a bond between two like atoms of a non-metal or metalloid to those atoms.", "Electrons between the atoms, as in an electride, count as an atom's unless the density has a maximum there.", "The remaining notes are on the crystal's structure and ground state.", "r²SCAN puts the magnetic metals Cr, Fe and Co too low in energy beside many of their compounds, so one that has been made can seem unstable, most of all where that element is among its competing phases.", "In square sheets of Fe in tetrahedra, r²SCAN gives moments that are too large, and often a gap. Real crystals with such sheets are mostly metals, with smaller moments or, as in FeSe and LiFeAs, no magnetic order.", "r²SCAN can give a metal moments that are too large, or that the real one lacks, and can choose the wrong order."], "caution": "The crystal's structure or ground state is in some doubt; see the notes after the results.", "values": {"mean_charges_e": {"Sr": 1.38, "Fe": 0.46, "Ag": -0.48, "P": -1.36}, "mean_basin_volumes_Å3": {"Sr": 19.7, "Fe": 12.0, "Ag": 26.9, "P": 24.8}}, "structure": {"origin_choice": 2, "cell": {"a": 3.865, "c": 11.175}, "sites": [["Sr", "2c", 0.25, 0.25, 0.2515], ["Fe", "2a", 0.75, 0.25, 0], ["Ag", "2b", 0.75, 0.25, 0.5], ["P", "2c", 0.25, 0.25, 0.8863]], "relaxed_in": "r²SCAN", "starting_structure": "a calculated one from the Alexandria database"}, "ground_state": {"method": "r²SCAN", "program": "our DFT code", "energy_above_hull_meV_per_atom": 109, "magnetic_order": "antiferromagnetic"}, "notes_on_the_results": {"notes": ["The remaining notes are on the crystal's structure and ground state.", "In its magnetic order, a distortion strains the crystal by up to 0.9%, which is averaged out in the structure that is given."]}, "run_times": {"this_property": ["Our DFT code, r²SCAN single point with Bader charges (16 atoms, 294 k-points, spin-polarised): 74 s on 16 vCPUs (AMD EPYC)."]}}